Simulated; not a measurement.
{"formula": "Ta2Ni2Ru", "space_group": "P4/mbm", "property": "optical response and colour of a metal", "method": {"name": "r²SCAN", "program": "dft", "known_error": "In our tests on 21 metals, its reflectance near 633 nm missed the measured one by 4 percentage points in the median, but by 19 to 28 in copper, TiN and AuAl₂, and in an earlier test by 38 in VN."}, "notes": ["The spectrum is that of independent particles, without local fields or spin–orbit coupling. The free electrons' damping isn't calculated, but taken as 0.1 eV. The transitions between bands are smeared by 0.1 eV, and their lifetimes, which would smooth peaks and dips, are left out.", "A reflectance is a flat surface's at normal incidence, and the colour is that of its mirror reflection in daylight. They and ε are means over polarisations. The film is free-standing and has that mean ε, and the sunlight is AM1.5G. The sphere is far smaller than the wavelength, and a value for a range is a mean over photon energy. The dip is the lowest clear local minimum from 390 to 750 nm, and its place is only rough.", "The lowest plasmon is taken as the first energy at which ε₁ rises through zero with an ε₂ under 2, or under 5 if that zero is sharp. The strongest peak of energy loss can lie far higher. Over 8 eV ε₁ often grazes zero, so the plasmon can be many eV wide, and another zero could have counted. Its energy hasn't been tested against measurement."], "values": {"unscreened_plasma_energy_of_free_electrons_eV": 3.71, "least_unscreened_plasma_energy_over_polarisations_eV": 3.02, "polarisation_of_plasmon_and_onset": "along c", "lowest_plasmon_eV": 20.79, "interband_onset_eV": null, "reflectance_percent": {"450 nm": 55, "550 nm": 52, "633 nm": 53, "650 nm": 52}, "permittivity_at_633_nm": {"ε1": 13, "ε2": 24}, "dip_in_reflectance": {"wavelength_nm": 720, "reflectance_percent": 48}, "interband_ε2": {"0.5 eV": 63, "0.75 eV": 50, "1 eV": 37, "1.25 eV": 26, "1.5 eV": 22, "2 eV": 23, "3 eV": 25, "5 eV": 13}, "colour_CIELAB": {"L*": 78, "a*": 2, "b*": -2, "C*": 3}, "sunlight_absorbed_by_an_opaque_piece_percent": 44, "daylight_through_a_10_nm_film_percent": 17, "width_of_hyperbolic_range_eV": 0.0, "absorption_of_a_small_sphere_in_water_um2_per_um3": {"400 to 700 nm": 8.3, "700 to 1350 nm": 4.7}, "mean_interband_ε2_from_800_to_2500_nm": 38}, "structure": {"cell": {"a": 6.716, "c": 3.101}, "sites": [["Ta", "4g", 0.1807, 0.6807, 0], ["Ni", "4h", 0.3779, 0.8779, 0.5], ["Ru", "2b", 0, 0, 0.5]], "relaxed_in": "r²SCAN", "starting_structure": "a calculated one from the Alexandria database"}, "ground_state": {"method": "r²SCAN", "program": "dft", "energy_above_hull_meV_per_atom": 83, "magnetic_order": "none"}, "notes_on_the_results": {"notes": ["The free electrons' plasma energy is 3.71 eV (3.0 across c and 4.8 along c). The plasmon is given for light polarised along c, where the crystal conducts best. That polarisation's ε₁ first rises through zero at 1.66 eV, but with an ε₂ of 18 that is too damped to count as a plasmon. The lowest zero that is sharp, or has little loss, is the plasmon at 20.79 eV.", "Up to 8 eV, the mean ε₂ of the transitions between bands has a local peak of 27 at 2.7 eV. For light polarised along c, the ε₂ of the transitions between bands is already over 1 at 0.3 eV, the lowest energy that is looked at, so no onset is given. A clear window, in which it stays under 1 just above the plasmon, is looked for only where the plasmon lies under 5 eV.", "At 633 nm, depending on the polarisation, it reflects 51% across c and 57% along c, a contrast of 6 points.", "Between 0.5 and 5 eV, a small sphere of it in water absorbs with its most prominent peak at 1.64 eV, where its cross-section for each volume is 6.9 μm² per μm³ and ε is −1.6 + 18i for the polarisation that absorbs most. By 5 eV that cross-section has risen further, to 41. The sphere's plasmon needs ε₁ near −3.5 and a small ε₂.", "From 0.59 eV to 1.66 eV, ε₁ is negative for one polarisation and positive for another, and that is the widest of several such stretches. But to count as hyperbolic it has to be larger in size than ε₂ in both, and no such range is 0.05 eV wide. Within that stretch it comes nearest at 1.26 eV, where ε is 7.7 + 24i across c and −10 + 31i along c."]}, "run_times": {"this_property": ["r²SCAN single point with independent-particle optics (10 atoms, 448 k-points, 112-point k-mesh for the optics, 174 bands, k·p interpolation between the k-points): 2.6 min on 4 vCPUs (Intel Xeon)."]}}